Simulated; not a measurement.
{"series": "recombinative desorption, as the reaction changes (crystal: Si; face: (001)-2×1; cover of the other sites: none; site: neighbouring atoms of two dimers in one row; a guest atom: with one Ga atom just under the site)", "what_changes": "the reaction", "about": "These values are gathered from the members' own records, and the series may have further members that aren't given here. A pair of members is compared in the methods that have both. The methods disagree on it if two put it in opposite orders, each by more than any stated margin, and it's otherwise too close to tell if one is within that margin. Signs are counted likewise. A percentage is null where the mean size is within the margin. Agreement between methods doesn't show that they're right.", "quantities": [{"quantity": "the reaction energy, in eV", "methods_and_checks": ["Plane-wave PAW DFT on slabs in the DFT code, with no zero-point terms. A learned potential proposed the structures, r²SCAN+rVV10 converged them, and any other method is a single point on those. This sort of step missed our check against measurements. Against 6 measured barriers to the desorption of H₂ from Si, Ge and diamond, and of HCl and HBr from Ge, with zero-point terms added and the lowest of our mechanisms for each, r²SCAN+rVV10 was off by 0.33 eV on average (15% of their mean size), and too high in 4. On the same structures the error was 0.34 eV (15%) in HSE06-D3(BJ), 0.43 eV (19%) in rev-vdW-DF2, 0.49 eV (21%) in RPBE. Of 8 differences over 0.3 eV between those cases, r²SCAN+rVV10 had the right sign in 8, and was off by 0.63 eV (39%) on average. Most of the references rest on desorption peaks with an assumed prefactor, and are uncertain by about 15%. The largest misses, on diamond, are each for one mechanism. RPBE has no dispersion term, so can put a state that dispersion binds, as it does a large adsorbed molecule, far too high. The methods' agreement is therefore also counted without it."], "members": [{"member": "Cl* + H* → HCl(g), at neighbouring atoms of two dimers in one row (Si–Cl and Si–H)", "r²SCAN+rVV10": 2.76, "HSE06-D3(BJ)": 2.64, "rev-vdW-DF2": 2.35, "RPBE": 2.05}, {"member": "H* + H* → H₂(g), at neighbouring atoms of two dimers in one row (Si–H and Si–H)", "note": "Its own record lists a doubt. In one of its states a bare dimer is flat, and the methods disagree on what that costs.", "r²SCAN+rVV10": 1.96, "HSE06-D3(BJ)": 1.86, "rev-vdW-DF2": 1.52, "RPBE": 1.39}], "agreement": {"margin": 0.03, "all methods but RPBE": {"on_each_member's_sign": {"agree": 2, "disagree": 0}, "on_each_pair's_order": {"agree": 1, "disagree": 0}}, "all methods": {"on_each_member's_sign": {"agree": 2, "disagree": 0}, "on_each_pair's_order": {"agree": 1, "disagree": 0}}, "HSE06-D3(BJ) against r²SCAN+rVV10": {"on_each_member's_sign": {"agree": 2, "disagree": 0}, "on_each_pair's_order": {"agree": 1, "disagree": 0}, "mean_difference": -0.11, "mean_absolute_difference_as_percent_of_the_mean_size": 4.7, "mean_absolute_difference_in_changes_between_members_as_percent_of_their_mean_size": 2.5}, "rev-vdW-DF2 against r²SCAN+rVV10": {"on_each_member's_sign": {"agree": 2, "disagree": 0}, "on_each_pair's_order": {"agree": 1, "disagree": 0}, "mean_difference": -0.425, "mean_absolute_difference_as_percent_of_the_mean_size": 18.0, "mean_absolute_difference_in_changes_between_members_as_percent_of_their_mean_size": 3.8}, "RPBE against r²SCAN+rVV10": {"on_each_member's_sign": {"agree": 2, "disagree": 0}, "on_each_pair's_order": {"agree": 1, "disagree": 0}, "mean_difference": -0.64, "mean_absolute_difference_as_percent_of_the_mean_size": 27.1, "mean_absolute_difference_in_changes_between_members_as_percent_of_their_mean_size": 17.5}}}]}